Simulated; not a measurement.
{"fragment": "NBN", "formula": "BN2", "face": "Ru(0001)", "about": "Part of a survey of atoms and small clusters of C, B, Si and P, some with N or O, which a precursor or co-reactant might leave in the thermal atomic layer deposition of Ru on itself. The slab was cut from the crystal at rev-vdW-DF2's lattice (a = 2.711, c = 4.276 Å), and is 6.4 Å thick, with its lowest 50% of atoms held. In rev-vdW-DF2's tests of this slab with Cl, CO and an adatom, a finer k-mesh than the energies' moved an energy of adsorption by up to 0.01 eV (0.5%), a wider cell (where the site was the same) by 0.01 eV (0.6%), and more held layers by 0.07 eV (3.3%), where the percentages are of those energies' mean size.", "method": "Plane-wave PAW DFT. rev-vdW-DF2 made the structures and vibrations, from starts that learned potentials proposed, and r²SCAN+rVV10, optB88-vdW and RPBE are single points on those structures. optB88-vdW is close kin to rev-vdW-DF2, so their agreement shows little, and RPBE has no dispersion, so it binds large fragments too weakly. A star marks what is adsorbed. Each fragment is alone in its cell on a clean face, where a film that grows is crowded and rough. Energies are electronic, with no zero-point energy unless they say so. The slab is Ru64, with its lowest 32 atoms held, in a cell of 1.02 nm² by 22.5 Å, with a dipole correction. Its k-mesh is 2×2 shifted for structures and 3×3 shifted for energies, which are extrapolated from a Gaussian smearing of 0.2 eV. Each energy had a search for lower electronic states. rev-vdW-DF2's also tested for a magnet, and the other methods have spin only where it found one. Free molecules and solids were relaxed in rev-vdW-DF2 too, in cells and meshes of their own, and each method has one cutoff for them and the slab. Atoms count as bonded within 1.22 times the sum of their covalent radii plus 0.1 Å, and hollows of different stacking aren't told apart. Wavenumbers are with the slab held still, so by the reduced mass the stretch of a bond to one of its atoms is too low, by up to about half where that atom is much the lighter.", "search": "The learned potential PET-MAD relaxed 112 starts, which were made by docking it at random sites. It then tried 64 changes to the lowest. Another learned potential relaxed 144 more starts. DFT relaxed 2 of the proposed structures.", "known_errors": ["Against 9 binding energies of H, O and small molecules on Ru, Rh and Ir, derived from measurements, the mean absolute error was 0.33 eV (29% of the mean size) in rev-vdW-DF2, 0.49 (43%) in r²SCAN+rVV10, 0.33 (29%) in optB88-vdW and 0.29 (25%) in RPBE. In rev-vdW-DF2, all of them were too strong. RPBE's error is mostly that of NH₃ and two alkanes, which it binds too weakly or not at all. In rev-vdW-DF2, 7 differences between them of over 0.2 eV (0.61 on average) were 25% off, and 100% had the right sign. So rev-vdW-DF2 missed our pass mark (0.2 eV and 25%, with differences under 50% off and 85% right in sign). Trends between faces are barely tested. No measured case had a halogen, a precursor or a large ligand, or was on Mo or a compound.", "No measured case had B, Si, P, a bare cluster or a C–C scission, and the error in an energy of formation grows with each atom.", "A random 75 early fragments were searched again, about three times as hard and from another seed. In rev-vdW-DF2 that found a state over 0.1 eV lower (3% of a mean formation energy) in 6 of them, by at most 0.8 eV. The larger ones among them had had about 50 to 65 starts on PET-MAD, where later ones have 112."], "first_starts_that_became_something_else_on_PET-MAD": {"BNN*": 1}, "formation_energy_eV": {"reaction": "2 NH3(g) + BH3(g) → NBN* + 4.5 H2(g)", "rev-vdW-DF2": -1.18, "r²SCAN+rVV10": -1.1, "optB88-vdW": -1.07, "RPBE": -0.05, "range": "1.13 eV, 133% of their mean size (0.11 eV without RPBE)", "signs": "agree"}, "in_rev-vdW-DF2": {"bonded": "N to 3 Ru (×2); B to 3 Ru", "bonds_to_the_slab_Å": {"N1–Ru(s)": [2.07, 2.07, 2.15], "B2–Ru(s)": [2.17, 2.34, 2.34], "N3–Ru(s)": [2.06, 2.08, 2.15]}, "own_bonds_Å": {"N1–B2": 1.43, "B2–N3": 1.42}, "bader_charge_e": -1.25, "bader_charges_e": {"N1": -1.44, "B2": 1.63, "N3": -1.44}, "work_function_eV": {"clean": 5.3, "with_it": 5.26}, "d_band_centre_of_the_bonded_atoms_when_clean_eV": -1.46, "largest_move_of_a_slab_atom_Å": 0.13, "wavenumbers_cm-1": "266 278 320 324 404 480 498 895 1242", "poses_and_their_eV_above_it_on_the_structures_mesh": [["N to 3 Ru (×2); B to 3 Ru", 0.0], ["N to 3 Ru (×2); B to 3 Ru", 0.23]], "structure_Å": "N1 0.00 0.00 1.38; B2 -1.08 0.90 1.61; N3 -1.33 2.29 1.39; Ru(s) -1.37 -0.85 0.09; Ru(s) 1.43 -0.79 0.10; Ru(s) 0.15 1.62 -0.03; Ru(s) -2.74 1.53 0.09; Ru(s) -1.29 3.93 0.11"}, "run_times": ["a search for a fragment's poses with the learned potential PET-MAD (67 atoms): 213 s on 16 vCPUs (AMD EPYC).", "relaxations with a learned potential, and not DFT (67 atoms): 12 s on one shared H100.", "rev-vdW-DF2 relaxation of a slab, 3 runs (64 to 67 atoms): 29 to 48 s each on 16 vCPUs (AMD EPYC).", "rev-vdW-DF2 single point on a slab, with a search for lower electronic states, 3 runs (64 to 67 atoms): 16 to 388 s each on 16 vCPUs (AMD EPYC, Intel Xeon).", "r²SCAN+rVV10 single point on a slab, with a search for lower electronic states, 2 runs (64 to 67 atoms): 130 to 575 s each on 16 vCPUs (AMD EPYC, Intel Xeon).", "optB88-vdW single point on a slab, with a search for lower electronic states, 2 runs (64 to 67 atoms): 32 to 61 s each on 16 vCPUs (AMD EPYC).", "RPBE single point on a slab, with a search for lower electronic states, 2 runs (64 to 67 atoms): 24 to 140 s each on 16 vCPUs (AMD EPYC, Intel Xeon).", "rev-vdW-DF2 force constants of an adsorbate by finite differences in the DFT code (67 atoms): 992 s on 16 vCPUs (Intel Xeon)."]}